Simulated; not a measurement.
{"formula": "Sr2Fe2O5", "space_group": "Fmmm", "property": "orbital make-up of the electronic states", "method": {"name": "r²SCAN+U (U = 2.5 eV on Fe), with Löwdin's projections of the states", "program": "our DFT code", "known_error": "In our tests on eleven compounds of Cr to Ni, VASP's U, which acts on other orbitals than our DFT code's, gave the d states 1 to 9 points more of the valence edge, in one made the lowest empty state another band's, and moved the d states' centre up by up to 0.4 eV and the anion's p down by up to 0.6 in the five where those were compared, while another choice of orbitals often changes a share by 10 to 60% of itself."}, "notes": ["Our DFT code projects the states on free atoms' orbitals, made orthogonal by Löwdin's method, and our own script averages over energy, so counts and shares are approximate.", "A shell's centre is the mean energy of the middle 80% of its filled states, over all its element's atoms, and its marks are the means around their 10% and 90% points. Its count includes its share of the bonds, so a formally empty shell has one too.", "What a shell has below the lowest energy that is counted, as in the 2s bands of N, O and F, is left out, so its count can be short.", "Energies are from the valence-band top, and states are counted down to −12 eV. A shell may have gaps between its marks, so its centre is a mean and needn't be a level. Weight in a distant band can pull a mark far out, and the centre too.", "The U lowers the filled states of the shell that it acts on and raises the empty ones, so these figures depend on its size.", "The shares of the highest filled and the lowest empty state are means over any states that are degenerate with them. Those within 0.3 eV can differ, since a flatter band nearby can outweigh that state.", "The rest of the states lies in shells that aren't named, such as most elements' outer s, or in no orbital, as between the atoms. Most metals' empty p shells aren't projected on, so their neighbours' counts and shares take in part of that weight.", "The empty d shell of Sr is projected on for the shares, and not for the counts.", "The d shell of Sr is wide enough to take in part of the neighbours' states, so its weight in the filled states can be too high.", "The remaining notes are on the crystal's structure and ground state.", "In our tests on oxides, the gap in r²SCAN with a U missed measured ones by 0.5 eV on average, and was about as often too wide as too narrow.", "r²SCAN+U can choose the wrong magnetic order, or give one to a crystal that really has none."], "values": {"filled_shells": {"Fe 3d": {"electrons_per_atom": 5.7, "centre_eV": -5.72, "lower_mark_eV": -6.7, "upper_mark_eV": -1.8}, "O 2p": {"electrons_per_atom": 5.2, "centre_eV": -2.55, "lower_mark_eV": -5.1, "upper_mark_eV": -1.1}}, "shares_within_0.3_eV_of_the_valence_band_top_percent": {"O 2p": 77, "Fe 3d": 19, "the rest": 3}, "shares_within_0.3_eV_of_the_conduction_band_bottom_percent": {"Fe 3d": 86, "O 2p": 8, "Sr 4d": 2, "the rest": 4}, "shares_of_the_highest_filled_state_percent": {"O 2p": 79, "Fe 3d": 18, "the rest": 3}, "shares_of_the_lowest_empty_state_percent": {"Fe 3d": 74, "O 2p": 5, "Sr 4d": 2, "the rest": 19}}, "structure": {"cell": {"a": 7.83, "b": 8.007, "c": 15.724}, "sites": [["Sr", "16m", 0, 0.2345, 0.143], ["Fe", "8d", 0.25, 0, 0.25], ["Fe", "8g", 0.3198, 0, 0], ["O", "8f", 0.25, 0.25, 0.25], ["O", "8h", 0, 0.3341, 0], ["O", "8i", 0, 0, 0.2581], ["O", "16n", 0.2274, 0, 0.1095]], "relaxed_in": "r²SCAN+U (U = 2.5 eV on Fe)", "starting_structure": "a calculated one from the Materials Project"}, "ground_state": {"method": "r²SCAN+U", "program": "our DFT code", "energy_above_hull_meV_per_atom": 27, "magnetic_order": "antiferromagnetic"}, "notes_on_the_results": {"notes": ["The remaining notes are on the crystal's structure and ground state.", "The crystal's relaxation began in space group C2/m with 18 atoms in the primitive cell, and ended within 0.03 Å of the higher symmetry of space group Fmmm.", "The crystal lies 27 meV per atom above another structure of this formula, one from the Materials Project in space group Pbcm."]}, "run_times": {"this_property": ["Our DFT code, r²SCAN+U single point with density of states, 2 runs (36 atoms, 75 k-points, 400-point k-mesh for the density of states, spin-polarised): 4.0 to 4.3 min each on 16 vCPUs (AMD EPYC).", "Of these, the runs added for the analysis of the shells (methods run: r²SCAN+U) used 69 vCPU-minutes.", "Of these, the runs added for the analysis of the band edges (methods run: r²SCAN+U) used 65 vCPU-minutes.", "A calculation may also rest on runs that weren't added for it."]}}